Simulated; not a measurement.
{"formula": "Li5AlO4", "space_group": "Pbca", "property": "orbital make-up of the electronic states", "method": {"name": "r²SCAN, with Löwdin's projections of the states", "program": "our DFT code", "known_error": "In our tests on 61 crystals, our DFT code and VASP agreed within 0.05 eV on a centre and 1 point on a share nine times in ten, but another choice of orbitals often changes a share by 10 to 60% of itself, and typically moves a centre by 0.1 eV, or by 0.3 for an early metal's d and 0.7 for a metal's p."}, "notes": ["Our DFT code projects the states on free atoms' orbitals, made orthogonal by Löwdin's method, and our own script averages over energy, so counts and shares are approximate.", "A shell's centre is the mean energy of the middle 80% of its filled states, over all its element's atoms, and its marks are the means around their 10% and 90% points. Its count includes its share of the bonds, so a formally empty shell has one too.", "What a shell has below the lowest energy that is counted, as in the 2s bands of N, O and F, is left out, so its count can be short.", "Energies are from the valence-band top, and states are counted down to −12 eV. A shell may have gaps between its marks, so its centre is a mean and needn't be a level. Weight in a distant band can pull a mark far out, and the centre too.", "The shares of the highest filled and the lowest empty state are means over any states that are degenerate with them. Those within 0.3 eV can differ, since a flatter band nearby can outweigh that state.", "The remaining notes are on the crystal's structure and ground state.", "The gap in r²SCAN is typically 20 to 30% too narrow, by our tests."], "caution": "Some of these results are doubtful; see the notes after them.", "values": {"filled_shells": {"Al 3p": {"electrons_per_atom": 0.8, "centre_eV": -2.38, "lower_mark_eV": -2.9, "upper_mark_eV": -1.4}, "O 2p": {"electrons_per_atom": 5.4, "centre_eV": -1.27, "lower_mark_eV": -3.0, "upper_mark_eV": -0.2}}, "shares_within_0.3_eV_of_the_valence_band_top_percent": {"O 2p": 97, "the rest": 2}, "shares_within_0.3_eV_of_the_conduction_band_bottom_percent": {"Al 3p": 5, "O 2p": 4, "the rest": 90}, "shares_of_the_highest_filled_state_percent": {"O 2p": 98, "the rest": 2}, "shares_of_the_lowest_empty_state_percent": {"Al 3p": 5, "O 2p": 2, "the rest": 93}}, "structure": {"cell": {"a": 8.909, "b": 9.066, "c": 9.032}, "sites": [["Li", "8c", 0.0992, 0.1445, 0.1269], ["Li", "8c", 0.1026, 0.6589, 0.8816], ["Li", "8c", 0.1315, 0.621, 0.1466], ["Li", "8c", 0.1384, 0.1018, 0.3856], ["Li", "8c", 0.1669, 0.6196, 0.6058], ["Al", "8c", 0.1162, 0.123, 0.8559], ["O", "8c", 0.0005, 0.2425, 0.9632], ["O", "8c", 0.0061, 0.5104, 0.7474], ["O", "8c", 0.2321, 0.243, 0.7519], ["O", "8c", 0.2387, 0.038, 0.9855]], "relaxed_in": "r²SCAN", "starting_structure": "a calculated one from the Materials Project"}, "ground_state": {"method": "r²SCAN", "program": "our DFT code", "energy_above_hull_meV_per_atom": 0, "magnetic_order": "none"}, "notes_on_the_results": {"notes": ["The rest of the states lies in shells that aren't named, such as most elements' outer s, or in no orbital, as between the atoms. At the conduction-band bottom it is so large that the named shells are a poor description. Most metals' empty p shells aren't projected on, so their neighbours' counts and shares take in part of that weight."]}, "run_times": {"this_property": ["Our DFT code, r²SCAN single point with density of states (80 atoms, 3×3×3 k-mesh, 252-point k-mesh for the density of states): 1.7 min on 16 vCPUs (AMD EPYC)."]}}